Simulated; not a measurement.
{"formula": "LaIrInGa4", "space_group": "P4/mmm", "property": "optical response and colour of a metal", "method": {"name": "r²SCAN", "program": "dft", "known_error": "In our tests on 21 metals, its reflectance near 633 nm missed the measured one by 4 percentage points in the median, but by 19 to 28 in copper, TiN and AuAl₂, and in an earlier test by 38 in VN."}, "notes": ["The spectrum is that of independent particles, without local fields or spin–orbit coupling. The free electrons' damping isn't calculated, but taken as 0.1 eV. The transitions between bands are smeared by 0.1 eV, and their lifetimes, which would smooth peaks and dips, are left out.", "A reflectance is a flat surface's at normal incidence, and the colour is that of its mirror reflection in daylight. They and ε are means over polarisations. The film is free-standing and has that mean ε, and the sunlight is AM1.5G. The sphere is far smaller than the wavelength, and a value for a range is a mean over photon energy. The dip is the lowest clear local minimum from 390 to 750 nm, and its place is only rough.", "r²SCAN misplaces the f levels of La, so the transitions from or to them are unreliable.", "The lowest plasmon is taken as the first energy at which ε₁ rises through zero with an ε₂ under 2, or under 5 if that zero is sharp. The strongest peak of energy loss can lie far higher. Over 8 eV ε₁ often grazes zero, so the plasmon can be many eV wide, and another zero could have counted. Its energy hasn't been tested against measurement."], "values": {"unscreened_plasma_energy_of_free_electrons_eV": 4.71, "least_unscreened_plasma_energy_over_polarisations_eV": 3.67, "polarisation_of_plasmon_and_onset": "across c", "lowest_plasmon_eV": 13.54, "interband_onset_eV": null, "reflectance_percent": {"450 nm": 51, "550 nm": 48, "633 nm": 58, "650 nm": 59}, "permittivity_at_633_nm": {"ε1": -3.7, "ε2": 19}, "dip_in_reflectance": {"wavelength_nm": 520, "reflectance_percent": 46}, "interband_ε2": {"0.5 eV": 37, "0.75 eV": 35, "1 eV": 31, "1.25 eV": 24, "1.5 eV": 20, "2 eV": 18, "3 eV": 17, "5 eV": 9.6}, "plasmonic_quality_−ε1/ε2_at_633_nm": 0.19, "colour_CIELAB": {"L*": 76, "a*": 7, "b*": 0, "C*": 7}, "sunlight_absorbed_by_an_opaque_piece_percent": 42, "daylight_through_a_10_nm_film_percent": 29, "width_of_hyperbolic_range_eV": 0.0, "absorption_of_a_small_sphere_in_water_um2_per_um3": {"400 to 700 nm": 15, "700 to 1350 nm": 5.4}, "mean_interband_ε2_from_800_to_2500_nm": 29}, "structure": {"cell": {"a": 4.5, "c": 7.024}, "sites": [["La", "1a", 0, 0, 0], ["Ir", "1b", 0, 0, 0.5], ["In", "1c", 0.5, 0.5, 0], ["Ga", "4i", 0, 0.5, 0.3156]], "relaxed_in": "r²SCAN", "starting_structure": "a calculated one from the Open Quantum Materials Database"}, "ground_state": {"method": "r²SCAN", "program": "dft", "energy_above_hull_meV_per_atom": 46, "magnetic_order": "none"}, "notes_on_the_results": {"notes": ["The free electrons' plasma energy is 4.71 eV (5.2 across c and 3.7 along c). The plasmon is given for light polarised across c, where the crystal conducts best. That polarisation's ε₁ first rises through zero at 2.38 eV, but with an ε₂ of 12 that is too damped to count as a plasmon. The lowest zero that is sharp, or has little loss, is the plasmon at 13.54 eV.", "Up to 8 eV, the mean ε₂ of the transitions between bands has local peaks of 18 at 2.8 eV, 11 at 5.3 eV and 6.4 at 6.9 eV. For light polarised across c, the ε₂ of the transitions between bands is already over 1 at 0.3 eV, the lowest energy that is looked at, so no onset is given. A clear window, in which it stays under 1 just above the plasmon, is looked for only where the plasmon lies under 5 eV.", "The absorption of a small sphere of it in water has no strong, clear peak between 0.5 and 5 eV, but rises to 56 μm² per μm³ by 5 eV. The sphere's plasmon needs ε₁ near −3.5 and a small ε₂.", "From 0.87 eV to 1.94 eV, ε₁ is negative for one polarisation and positive for another, and that is the widest of several such stretches. But to count as hyperbolic it has to be larger in size than ε₂ in both, and no such range is 0.05 eV wide. Within that stretch it comes nearest at 1.32 eV, where ε is −8.6 + 24i across c and 8.3 + 22i along c."]}, "run_times": {"this_property": ["r²SCAN single point with independent-particle optics (7 atoms, 392 k-points, 196-point k-mesh for the optics, 107 bands, k·p interpolation between the k-points): 66 s on 4 vCPUs (AMD EPYC)."]}}